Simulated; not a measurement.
{"formula": "Sr2Sb2O2Se3", "space_group": "C2/m", "property": "point defect", "of": {"defect": "Te on Sb's site"}, "method": {"name": "DD-RSH-CAM supercell at one k-point, with the atoms held where r²SCAN left them after a search in PBEsol, and corrected for its size", "program": "Our DFT code for the hybrid's energies, with VASP 6.6.1 for the search and the defect's orbitals, our DFT code for the band gap and the permittivities, our DFT code for the step to the valence-band top, and pydefect 0.10.1 for the correction", "known_error": "Seventeen donors' levels were 0.19 eV from measured ones on average, but the six deeper than 0.1 eV were 0.4 off and the worst 1.7. Any check of this hybrid's levels against measurement, here or in the notes, used r²SCAN's step from the supercell's highest filled level to the valence-band top. None was repeated with the hybrid's own step, which is used here. That step is calculated in our DFT code. Those checks against measurement, and any on this hybrid's levels in the notes, took its energies from VASP, and weren't repeated with our DFT code's, which are used here."}, "notes": ["Charges from +1 to −1 were calculated, in a supercell of 54 atoms whose images lie 10.1 Å apart. There, at one mean-value k-point, away from Γ, VASP relaxed ten defect structures with PBEsol, and then, with r²SCAN, the best at each charge that the defect held. A relaxation stops, often at its first step in the second functional, once it is predicted to gain under 4 meV more in the first or 8 meV in the second, and that gain is counted. One that runs out of steps may have up to 50 meV left. The size correction (after Kumagai and Oba) uses a static permittivity taken as 9 to over 200 by axis. In our DFT code's perturbation theory with r²SCAN a polar vibration is imaginary, at 20i cm⁻¹, so the crystal has no static permittivity of its own, and that vibration is taken as real and very soft.", "Only the nearest neighbours are listed, so longer bonds may be left out.", "In our tests on nine oxides of Zn, Cd or main-group metals, DD-RSH-CAM's gap was always wider than the measured one, by 0.7 eV on average. So this gap may be too wide, and levels may lie nearer one edge or both than is given.", "The remaining notes are on the crystal's structure and ground state.", "A measured crystal that otherwise matches it is reported with a distortion to a lower symmetry, which the calculated one lacks."], "caution": "Some of these results are doubtful; see the notes after them.", "values": {"host_band_gap_eV": 1.23, "stable_charges": [1, -1], "transition_levels": [{"charges": "+1/-1", "above_valence_band_eV": 0.46, "below_conduction_band_eV": 0.77}]}, "structure": {"cell": {"a": 13.394, "b": 4.036, "c": 9.561, "beta": 123.43}, "sites": [["Sr", "4i", 0.1021, 0, 0.3938], ["Sb", "4i", 0.3082, 0, 0.8553], ["O", "4i", 0.3137, 0, 0.6547], ["Se", "2a", 0, 0, 0], ["Se", "4i", 0.3686, 0, 0.2966]], "relaxed_in": "r²SCAN", "starting_structure": "a calculated one from the Alexandria database"}, "ground_state": {"method": "r²SCAN", "program": "our DFT code", "energy_above_hull_meV_per_atom": 0, "magnetic_order": "none"}, "notes_on_the_results": {"notes": ["By its imaginary polar vibration the perfect crystal would distort at 0 K, and these numbers are for the undistorted form.", "VASP then ran DD-RSH-CAM on three of the defect's structures and on the perfect cell, with the atoms held. Those are the states that were stable in r²SCAN or might become so, and the hybrid hasn't tested any other charge. The valence-band top is the perfect cell's highest level, moved by DD-RSH-CAM's own step from its k-point to the true top, and the gap of 1.2 eV is DD-RSH-CAM's by our DFT code. These values leave out spin–orbit coupling, which narrows the ground state's gap by 0.06 eV. The step from the perfect cell's highest filled level to the valence-band top is 0.41 eV, by two DD-RSH-CAM runs in our DFT code on r²SCAN's structures: the perfect supercell at its one k-point, and the crystal's own cell on a k-mesh. Having only one k-point shifts that level, usually downwards through the exact exchange, and counting the step from it cancels that error. DD-RSH-CAM's share of exact exchange falls from 100% at short range to 10% at long range, which is the inverse of the crystal's electronic permittivity, and is half way between at 0.4 Å. Our DFT code then ran each of VASP's DD-RSH-CAM supercells again, with its own PAW files, starting from VASP's spins, and sought no other spin. The hybrid's energies and forces, the potentials for its size corrections and the perfect cell's levels are all our DFT code's. VASP's runs give only the shapes and heights of the defect's orbitals, which decide whether a state counts, and the atoms' shares of the spin.", "As the Fermi level rises through the gap, the defect's charge goes from +1 to −1. (+1/−1) lies 0.46 eV above the valence-band top and 0.77 eV below the conduction-band bottom. It takes more than one electron at once (negative U), and there the charge 0 lies 0.12 eV higher.", "Counting from the valence-band top, the study from r²SCAN's energies, in HSE06's gap of 1.2 eV, has (+1/−1) at 0.46 eV. That puts (+1/−1) 0.70 eV below HSE06's conduction-band bottom. That study's figures are by VASP.", "At a charge of +1, it has 1 O at 1.92 Å and 2 Se at 2.74 Å, where Sb had 1 O at 1.96 Å and 2 Se at 2.83 Å. At a charge of −1, it has 1 O at 1.99 Å and 2 Se at 2.79 Å, where Sb had 1 O at 1.96 Å and 3 Se at 2.83 to 2.94 Å (of which 1 Se is now 3.41 Å away).", "At a charge of +1, DD-RSH-CAM leaves a force of 0.9 eV/Å, net of any in the perfect cell, on an atom, so that state might gain up to some tenths of an eV by relaxing.", "Not every starting structure settled in the search for a distortion that traps a hole at a charge of −1, so a lower state at a charge of 0 may have been missed.", "The remaining notes are on the crystal's structure and ground state.", "Without spin–orbit coupling, a narrow gap in r²SCAN of a compound of Sb, Te, Hg or Tl can be too wide as well as too narrow."]}, "run_times": {"this_property": ["Our DFT code, r²SCAN DFPT permittivity and Born charges with their ground state (9 atoms, 108 k-points, 375-point k-mesh for the density and further k-points of its own for the field's response): 4.2 min on 16 vCPUs (Intel Xeon).", "Our DFT code, RPA@r²SCAN dielectric matrix at one q-point with its ground state (9 atoms, 3 k-points, 900 empty bands, 150 eV screening cutoff): 19 s on 16 vCPUs (Intel Xeon).", "Our DFT code, DD-RSH-CAM single point (9 atoms, 81 k-points): 2.3 min on 16 vCPUs (Intel Xeon).", "Our DFT code, DD-RSH-CAM's screened stand-in single point with band energies (9 atoms, 81 k-points, bands at 6 k-points): 3.5 min on 16 vCPUs (Intel Xeon).", "Our DFT code, r²SCAN single point (9 atoms, 48 k-points): 8 s on 4 vCPUs (Intel Xeon).", "Our DFT code, HSE06 single point with band energies (9 atoms, 81 k-points, bands at 6 k-points): 87 s on 16 vCPUs (AMD EPYC).", "Our DFT code, r²SCAN single point with band energies (9 atoms, 108 k-points, bands at 4 k-points): 9 s on 4 vCPUs (AMD EPYC).", "Our DFT code, r²SCAN DFPT Γ-point phonons, permittivity and Born charges with their ground state (9 atoms, 108 k-points, 375-point k-mesh for the density and further k-points of its own for the field's response): 7.3 min on 16 vCPUs (Intel Xeon).", "Our DFT code, r²SCAN DFPT Γ-point phonons with their ground state (9 atoms, 432 k-points): 4.2 min on 16 vCPUs (Intel Xeon).", "pydefect, finite-size charge corrections, 13 runs: 2 to 5 s each on 4 vCPUs, summing to 46 s.", "Our DFT code, DD-RSH-CAM single point of the perfect supercell for the step to the valence-band top (54 atoms, 1 k-point): 38 s on 16 vCPUs (Intel Xeon).", "Our DFT code, DD-RSH-CAM single point with band edges for the step to the valence-band top (9 atoms, 112 k-points): 49 s on 16 vCPUs (Intel Xeon).", "Our DFT code, DD-RSH-CAM single point of a supercell, 4 runs (54 atoms, 1 k-point): from 2.9 min to 19 min (spin-polarised) on 4 vCPUs (Intel Xeon), summing to 37 min.", "Its runs, timed or not, include those on the perfect crystal, and the semilocal search for the defect's structures."]}}